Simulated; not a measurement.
{"formula": "AgPd4Te8", "space_group": "F-43m", "property": "orbital make-up of the electronic states", "method": {"name": "r²SCAN+rVV10, with Löwdin's projections of the states", "program": "our DFT code", "known_error": "In our tests on 61 crystals, our DFT code and VASP agreed within 0.05 eV on a centre and 1 point on a share nine times in ten, but another choice of orbitals often changes a share by 10 to 60% of itself, and typically moves a centre by 0.1 eV, or by 0.3 for an early metal's d and 0.7 for a metal's p."}, "notes": ["Our DFT code projects the states on free atoms' orbitals, made orthogonal by Löwdin's method, and our own script averages over energy, so counts and shares are approximate.", "A shell's centre is the mean energy of the middle 80% of its filled states, over all its element's atoms, and its marks are the means around their 10% and 90% points. Its count includes its share of the bonds, so a formally empty shell has one too.", "Energies are from the Fermi level, and states are counted down to −12 eV, or −17 for Te 5s and Te 5p. A shell may have gaps between its marks, so its centre is a mean and needn't be a level. Weight in a distant band can pull a mark far out, and the centre too.", "Densities of states are of both spins, and are converged to about 5%, except beside narrow peaks and in dips. Those at the Fermi level are averaged over about 0.1 eV, so beside a steep edge they take in its tail.", "The rest of the states lies in shells that aren't named, such as most elements' outer s, or in no orbital, as between the atoms. Most metals' empty p shells aren't projected on, so their neighbours' counts and shares take in part of that weight.", "These states are calculated without spin–orbit coupling, which would split Te 5p."], "structure": {"cell": {"a": 11.26}, "sites": [["Ag", "4a", 0, 0, 0], ["Pd", "16e", 0.3777, 0.3777, 0.3777], ["Te", "16e", 0.1384, 0.1384, 0.1384], ["Te", "16e", 0.6158, 0.6158, 0.6158]], "relaxed_in": "r²SCAN+rVV10", "starting_structure": "a calculated one from the Alexandria database"}, "values": {"filled_shells": {"Ag 4d": {"electrons_per_atom": 9.8, "centre_eV": -4.98, "lower_mark_eV": -5.8, "upper_mark_eV": -3.5}, "Pd 4d": {"electrons_per_atom": 9.1, "centre_eV": -4.09, "lower_mark_eV": -5.5, "upper_mark_eV": -2.5}, "Te 5s": {"electrons_per_atom": 1.8, "centre_eV": -11.74, "lower_mark_eV": -12.7, "upper_mark_eV": -7.5}, "Te 5p": {"electrons_per_atom": 4.2, "centre_eV": -3.28, "lower_mark_eV": -5.7, "upper_mark_eV": -0.8}}, "states_at_the_fermi_level_per_eV_per_atom": 0.54, "mean_states_per_eV_per_atom_in_ranges_from_the_fermi_level": {"−1.5 to 0 eV": 0.41, "−0.3 to 0 eV": 0.46, "0 to 0.3 eV": 0.64, "0 to 1.5 eV": 0.74}, "shares_at_the_fermi_level_percent": {"Te 5p": 72, "Pd 4d": 19, "Te 5s": 3, "Ag 4d": 1, "the rest": 4}, "states_at_the_fermi_level_per_eV_per_atom_of_its_element": {"Ag 4d": 0.099, "Pd 4d": 0.33, "Te 5s": 0.028, "Te 5p": 0.63}}, "ground_state": {"method": "r²SCAN+rVV10", "program": "our DFT code", "energy_above_hull_meV_per_atom": 83, "magnetic_order": "none"}, "notes_on_the_results": {"notes": ["Within 1.5 eV of the Fermi level the density of states, per eV and atom and averaged over about 0.1 eV, is highest (0.96) at +0.85 eV. Within 1.5 eV of the Fermi level it is lowest (0.23) at −1.00 eV."]}, "run_times": {"this_property": ["Our DFT code, r²SCAN+rVV10 single point with density of states (13 atoms, 6×6×6 k-mesh, 10×10×10 k-mesh for the density of states): 63 s on 16 vCPUs (Intel Xeon)."]}}